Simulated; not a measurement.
{"formula": "BiGaTe", "space_group": "Cm", "property": "refractive index and optical absorption", "method": {"name": "r²SCAN+rVV10 by independent particles, moved to HSE06's gap, without excitons, local fields, phonons or spin–orbit coupling", "program": "dft", "known_error": "In our test on PbTe, whose gap spin–orbit coupling nearly closes, this method falsely made it a solar cell of 28% efficiency."}, "notes": ["Local fields would lower the index and the absorption most for light polarised perpendicular to its layers. In our tests on four layered semiconductors, that index less the one within the layers was 0.2 to 0.6 too high, so a large birefringence may be half the real one, and a small one many times too small or of the wrong sign. If p, d or f levels of Bi and Te form a band edge, spin–orbit coupling mixes them, which can shrink the spread between polarisations.", "The onsets share the error of HSE06's gap. In our tests on 56 compounds of Tl, Pb or Bi, HSE06 without spin–orbit coupling missed the measured gap by 0.5 eV on average, and was usually too wide.", "Coordinates of k are in the reciprocal axes of the conventional cell.", "The remaining notes are on the crystal's structure and ground state.", "Without spin–orbit coupling, the gap in r²SCAN+rVV10 of a compound of Pb, Bi or Po can be far wider than the real one, as it is in PbTe and Bi₂Te₃.", "With spin–orbit coupling a gap in r²SCAN+rVV10 is usually too narrow, so it needn't be nearer the real one than the gap without."], "caution": "Some of these results are doubtful; see the notes after them.", "structure": {"cell": {"a": 12.845, "b": 4.24, "c": 7.485, "beta": 114.08}, "sites": [["Bi", "2a", 0, 0, 0], ["Bi", "2a", 0.3316, 0, 0.7766], ["Ga", "2a", 0.103, 0, 0.7369], ["Ga", "2a", 0.3358, 0, 0.4128], ["Te", "2a", 0.5561, 0, 0.489], ["Te", "2a", 0.7542, 0, 0.1849]], "relaxed_in": "r²SCAN+rVV10", "starting_structure": "a calculated one from the Alexandria database"}, "values": {"refractive_index_at_long_wavelengths": 4.23, "electronic_permittivity": 17.9, "refractive_index_at_589_nm": 4.41, "refractive_index_at_589_nm_by_polarisation": {"at 26° from c": 3.62, "along b": 4.58, "at 50° from a": 4.98}, "birefringence_at_long_wavelengths": 0.529, "birefringence_at_589_nm": 1.358, "abbe_number": null, "onset_of_direct_absorption_at_1_per_μm_eV": 0.9, "onset_above_band_gap_eV": 0.3, "onset_of_direct_absorption_at_10_per_μm_eV": 1.34, "direct_absorption_at_589_nm_per_μm": 48, "efficiency_of_an_ideal_solar_cell_0.5_μm_thick_by_direct_absorption_percent": 15.2}, "ground_state": {"method": "r²SCAN+rVV10", "program": "dft", "energy_above_hull_meV_per_atom": 85, "magnetic_order": "none"}, "notes_on_the_results": {"notes": ["Spin–orbit coupling takes much of HSE06's gap, so this spectrum, which lacks it, may be far from the real one.", "Every transition is moved up by 0.23 eV, which makes the least direct gap 0.84 eV, as in HSE06. The band gap in HSE06 is 0.59 eV, and without phonons nothing is absorbed between the two.", "The transition across r²SCAN+rVV10's least direct gap, at a point near k = (0.69, 0, −0.11), is allowed: its Kane energy 2|p|²/m is 1.01 eV, as a mean over polarisations.", "Some polarisation reaches 1 per μm at 0.87 eV, and at 1.03 eV all of them do, a spread of 0.16 eV. The first polarisation lies at 11° from a and the last along b, 90° apart.", "Up to 8 eV, the mean ε₂, smoothed by 0.1 eV, has peaks of 19 at 2.1 eV, 19 at 2.6 eV and 19 at 3.7 eV.", "Light of 589 nm lies above the direct gap, so the index there is the real part of a complex one, which we haven't tested and which can change fast with the wavelength. The mean index doesn't rise from 656 nm to 486, where it is 4.85 and 4.11, so it has no Abbe number.", "Sunlight (AM1.5G) offers 62.5 mA/cm² above the band gap of 0.59 eV, of which a film 500 nm thick on a mirror, with no reflection at its front, absorbs 51.5 by direct transitions. With only the radiative loss of a perfect absorber with that gap, a film's efficiency would be 15.2%.", "Spin–orbit coupling, which is left out, narrows the least direct gap by 0.49 eV, and may move the onsets by as much. A solar cell's efficiency could be far from this one.", "Spin–orbit coupling may invert these bands, which would make this spectrum's edge false.", "The remaining notes are on the crystal's structure and ground state.", "Spin–orbit coupling takes the ground state's density of states at the Fermi level from 0.00 to 0.03 per eV per atom."]}, "run_times": {"this_property": ["HSE06 single point with band energies (6 atoms, 100 k-points, bands at 9 k-points): 53 s on 16 vCPUs (Intel Xeon).", "r²SCAN+rVV10 single point with independent-particle optics (6 atoms, 200 k-points, 100-point k-mesh for the optics, 77 bands, k·p interpolation between the k-points): 52 s on 4 vCPUs (Intel Xeon).", "r²SCAN+rVV10 single point with independent-particle optics (6 atoms, 200 k-points, 1 k-point for the optics, 11 empty bands): 70 s on 4 vCPUs (Intel Xeon).", "Together these used 22 vCPU-minutes."]}}